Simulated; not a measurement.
{"formula": "Ti5GeSb2", "space_group": "I4/mcm", "property": "surface energy and work function", "of": {"face": "(1 0 0)", "termination": "Ti, with Sb at 0.52 Å beneath it as cut"}, "method": {"name": "r²SCAN on a slab", "program": "dft", "known_error": "In our r²SCAN tests, work functions were 0.2 eV too low on average and up to 0.7 (37 faces of 16 crystals), and five elements' mean surface energies within 21% of measurement; compounds' are untested."}, "notes": ["The surface stress is rough: in our test on one face of a metal, it went from 0.8 to 1.9 N/m with the mesh and the thickness.", "The cut breaks 29.7 Ti–Sb (2.78 to 3.03 Å) and 22.3 Ti–Ti (3.13 to 3.34 Å) bonds per nm², for the two new faces together.", "The slab is bare and stoichiometric. A learned potential (PET-OMat) chose its cut and starting positions, from which r²SCAN relaxed it. A reconstruction may have been missed, and no other thickness was tried.", "The values leave out spin–orbit coupling."], "structure": {"cell": {"a": 10.413, "c": 5.177}, "sites": [["Ti", "4b", 0, 0.5, 0.25], ["Ti", "16k", 0.0736, 0.214, 0], ["Ge", "4a", 0, 0, 0.25], ["Sb", "8h", 0.1639, 0.6639, 0]], "relaxed_in": "r²SCAN", "starting_structure": "a calculated one from the Materials Cloud three-dimensional crystals database, as copied in the data set Massive Atomic Diversity", "slab": {"atoms": 32, "thickness_A": 10.4, "surface_cell": {"a": 5.18, "b": 10.41, "gamma": 90.0}}}, "values": {"surface_energy_J_per_m2": 1.54, "work_function_eV": 4.19, "tensile_surface_stress_averaged_over_directions_N_per_m": 1.4, "outer_atoms_move_out_from_slab_middle_A": {"Ti": -0.33}}, "ground_state": {"method": "r²SCAN", "program": "dft", "energy_above_hull_meV_per_atom": 0, "magnetic_order": "none"}, "run_times": {"this_property": ["The learned potential PET-OMat, first guess at the structure, which DFT may not use (16 atoms): 9 s on 4 vCPUs (AMD EPYC).", "The learned potential PET-OMat, screening and relaxations of candidate slabs, 4 runs (at most 112 atoms): from 58 s (1 face) to 2.2 min (12 faces) on 16 vCPUs, summing to 5.6 min.", "r²SCAN relaxation in a fixed cell, 3 runs (cell with vacuum): from 38 s (32 atoms, 28 k-points, 5 steps) to 74 s (48 atoms, 25 k-points, 5 steps) on 16 vCPUs (AMD EPYC), summing to 2.6 min.", "r²SCAN single point, 6 runs: from 19 s (16 atoms, 686 k-points) to 66 s (48 atoms, 49 k-points, cell with vacuum) on 16 vCPUs (AMD EPYC), summing to 4.9 min.", "Together these used 3.5 vCPU-hours.", "These runs were for 3 cuts of its faces together."]}}